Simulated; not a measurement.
{"formula": "GaCrSe3", "space_group": "Pnma", "property": "altermagnetism and spin splitting", "method": {"name": "r²SCAN", "program": "dft", "known_error": "Its classing of a given order agreed with a second analysis for all 137 antiferromagnets in our tests, and r²SCAN overstated the largest splitting by 40% in the one metal that we set against photoemission (Yang et al., arXiv:2405.12575)."}, "notes": ["A mean splitting is over a k-mesh with points where symmetry allows no splitting, which in our tests made it typically 5% too low, and can hide most of a small one.", "The remaining notes are on the crystal's structure and ground state.", "r²SCAN can choose the wrong magnetic order, or give one to a crystal that really has none."], "caution": "The crystal's structure or ground state is in some doubt; see the notes after the results.", "structure": {"cell": {"a": 10.268, "b": 3.762, "c": 12.494}, "sites": [["Ga", "4c", 0.2344, 0.25, 0.2066], ["Cr", "4c", 0.4032, 0.25, 0.89], ["Se", "4c", 0.2655, 0.25, 0.3955], ["Se", "4c", 0.4091, 0.25, 0.6817], ["Se", "4c", 0.4271, 0.25, 0.0952]], "relaxed_in": "r²SCAN", "starting_structure": "a measured one from the Crystallography Open Database"}, "values": {"is_altermagnet": true, "largest_spin_moment_within_a_sphere_μB": 2.94, "wave_type": "d", "mean_splitting_in_the_top_1_eV_of_filled_states_eV": 0.017, "mean_splitting_in_the_bottom_1_eV_of_empty_states_eV": 0.009, "largest_splitting_in_those_filled_states_eV": 0.142, "is_clearly_below_other_sorts_of_order": true, "best_other_order_less_best_altermagnet_meV_per_magnetic_atom": 1.3}, "ground_state": {"method": "r²SCAN", "program": "dft", "energy_above_hull_meV_per_atom": 0, "magnetic_order": "antiferromagnetic"}, "notes_on_the_results": {"notes": ["In the calculated order, spins are parallel out to 3.88 Å, and opposed in all of the Cr–Cr pairs at 6.21 Å and in none at 6.58 Å. The real crystal's pattern can be another.", "It is an altermagnet, of d-wave type. No translation or inversion takes one spin's atoms to the other's, but a twofold screw rotation does. So the two spins' bands are split, with a sign that changes across two surfaces through Γ. Of the orders that were searched, the best that isn't an altermagnet lies 1.9 meV per Cr higher. That compares the best order of each sort on the structure and k-points of the search's rougher runs, and so leaves out what each gains by relaxing. The two oppose about the same shares of the near pairs of spins, so a list of orders by those shares may show them as one. An order that alternates from cell to cell is no altermagnet. For each of the 7 distinct ways to double the cell, the one that is most like this order was also run, with no atom moved from this order's own relaxed structure. The lowest of those, which alternates across the (001) planes, lies 1.3 meV per Cr higher. The energy that is given for the best other order counts the lowest of the doubled cells too.", "The splittings leave out spin–orbit coupling, and are between each band and the same band of the other spin at its k-point. The largest splitting found in the top 1 eV of the filled states is 0.14 eV, between −0.97 and −0.83 eV from the valence top, at a point near k = (0.33, 0.07, 0.17). Bands are paired in order of energy, which understates a splitting where they cross. Here k is in the reciprocal axes of the conventional cell.", "The remaining notes are on the crystal's structure and ground state.", "Without a U, the gap in r²SCAN of a compound with moments on an open d shell can be several times too narrow."]}, "run_times": {"this_property": ["r²SCAN single point, 8 runs (spin-polarised): from 23 s (20 atoms, 48 k-points) to 42 s (40 atoms, 24 k-points) on 16 vCPUs (AMD EPYC), summing to 4.4 min."]}}